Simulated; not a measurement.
{"step": "Hf(MeCp)2N* → Hf(MeCp)N* + (MeCp)*", "abbreviations": {"MeCp": "methylcyclopentadienyl, C6H7"}, "face": "HfN(100)", "about": "Part of a network of reactions for the thermal atomic layer deposition of HfN on itself. The slab was cut from the crystal at rev-vdW-DF2's lattice (a = 4.529 Å), and is 6.9 Å thick, with its lowest 50% of atoms held and Hf and N outermost. In rev-vdW-DF2 it had the lowest surface energy of 6 endings with the film's own formula, of 6 low-index faces that aren't polar, each in its smallest cell. In rev-vdW-DF2's tests of this slab with Cl, CO and an adatom, a finer k-mesh than the energies' moved an energy of adsorption by up to 0.02 eV (1.1%), a wider cell (where the site was the same) by 0.01 eV (0.6%), and more held layers by 0.07 eV (3.0%), where the percentages are of those energies' mean size. Its low work function can bring the program's warning of density in the vacuum, but 7.5 Å more vacuum moved the energies of NH₃, NH₂ and Br by at most 0.001 eV (0.1% of their binding). Vibrations are taken on a rigid slab, so by the reduced mass the stretch of a bond to one of its N, other than H's, can be a quarter or more too low.", "method": "Plane-wave PAW DFT in our DFT code. rev-vdW-DF2 made the structures and vibrations, from starts that learned potentials proposed, and r²SCAN+rVV10, optB88-vdW and RPBE are single points on those structures. optB88-vdW is close kin to rev-vdW-DF2, so their agreement shows little, and RPBE has no dispersion, so it binds large fragments too weakly. A star marks what is adsorbed. Each fragment is alone in its cell on a clean face, where a film that grows is crowded and rough. Energies are electronic, with no zero-point energy unless they say so. The slab is Hf60N60, with its lowest 60 atoms held, in a cell of 1.54 nm² by 27.5 Å, with a dipole correction. Its k-mesh is 2×2 shifted for structures and 3×3 shifted for energies, which are extrapolated from a Gaussian smearing of 0.2 eV. Each energy had a search for lower electronic states. rev-vdW-DF2's also tested for a magnet, and the other methods have spin only where it found one. Wavenumbers are with the slab held still, so by the reduced mass the stretch of a bond to one of its atoms is too low, by up to about half where that atom is much the lighter. Reactants and products are each at their lowest found, and apart, from runs that aren't among those timed here. Atoms count as bonded within 1.22 times the sum of their covalent radii plus 0.1 Å, and hollows of different stacking aren't told apart.", "search": "The learned potential PET-MAD began 32 scans, and refined the lowest, which it also tried at 24 other places. Another learned potential climbed from 32 copies of the lowest tops. A second search began from a low pose of Hf(MeCp)2N* that DFT had relaxed. DFT tried 4 of the lowest paths, and a lower one may exist. Moves between sites and conformers are taken to be faster than the step. One calculator jumped between all these structures, which is the likely cause of any warning on its trajectory's energy.", "known_errors": ["Against 15 barriers of small molecules on Ru, Rh, Ir and NiAl, derived from measurements (three are those of functionals that match molecular beams, one of them RPBE), the mean absolute error was 0.41 eV (46% of the mean size) in rev-vdW-DF2, 0.50 (55%) in r²SCAN+rVV10, 0.35 (39%) in optB88-vdW and 0.16 (18%) in RPBE. On average rev-vdW-DF2 put the 7 from the gas 0.56 eV (77%) too low, the 5 splittings on the surface 0.29 eV (31%) too low and the 3 recombinations 0.28 eV (22%) too high. In rev-vdW-DF2, 29 differences between them of over 0.2 eV (0.87 on average) were 58% off, and 86% had the right sign. So rev-vdW-DF2 missed our pass mark (0.2 eV and 25%, with differences under 50% off and 85% right in sign). RPBE met it. Trends between faces are barely tested. No measured case had a halogen, a precursor or a large ligand, or was on Mo or a silicide.", "In all 26 whole reactions that were checked against tabulated enthalpies (of metal halides, carbonyls and RuO₄), all four methods put the way from the gaseous precursor to the film too far uphill, by a mean 1.6 to 1.9 eV a molecule (47% to 57% of the mean size). Their spread doesn't show this error, and how it's shared among the steps is unknown.", "A random 162 steps were searched again on PET-MAD alone, about three times as hard and from another seed. In rev-vdW-DF2 its top was over 0.1 eV lower (about 14% of a typical barrier) in 24, and that much higher in 11. Only 10 of the lower ones were converged saddles that lead to the products, and those were at most 0.5 eV lower.", "As a test of the program alone, VASP made r²SCAN+rVV10 single points on the same structures for 1099 steps of smaller fragments without spin. Its barriers differed from our DFT code's by a mean 0.004 eV (0.6% of their mean size), and by at most 0.03."], "outcome": "The top is a saddle that was converged on DFT's forces, with a negative curvature along its mode. DFT relaxations from its two sides gave the structures before and after it. Those could stop at 0.05 eV/Å, so either may be a shelf and no true minimum.", "top_above_the_reactants_eV": {"rev-vdW-DF2": 0.4, "r²SCAN+rVV10": 0.35, "optB88-vdW": 0.36, "RPBE": 0.2, "range": "0.20 eV, 61% of their mean size (0.05 eV without RPBE)"}, "reaction_energy_eV": {"rev-vdW-DF2": 0.17, "r²SCAN+rVV10": 0.18, "optB88-vdW": 0.08, "RPBE": -0.12, "range": "0.30 eV, 218% of their mean size (0.10 eV without RPBE)", "signs": "differ, but only by RPBE's"}, "rates": {"about": "By transition-state theory, at kT/h over the highest in free energy of the top and the two sides, with no tunnelling, diffusion or count of equivalent paths. Where two fragments meet, a constant is per site, and is to be multiplied by both coverages. The adsorbate's atoms vibrate harmonically on a rigid slab, with imaginary modes and those under 50 cm⁻¹ raised to that, which understates the entropy of what is loosely bound.", "°C": [200, 300, 400], "forward": {"rev-vdW-DF2_zero_point_change_to_the_top_eV": 0.04, "rev-vdW-DF2_prefactor_over_the_top_at_300_°C_per_s": "6.7e+12", "log10_rate_constant_per_s": {"rev-vdW-DF2": [8.2, 9.0, 9.6], "r²SCAN+rVV10": [8.6, 9.4, 9.9], "optB88-vdW": [8.6, 9.4, 9.9], "RPBE": [10.3, 10.7, 11.1], "range": [2.1, 1.7, 1.5], "range_without_RPBE": [0.4, 0.4, 0.3]}}, "backward": {"rev-vdW-DF2_zero_point_change_to_the_top_eV": 0.0, "rev-vdW-DF2_prefactor_over_the_top_at_300_°C_per_s": "3.9e+11", "log10_rate_constant_per_s": {"rev-vdW-DF2": [9.2, 9.6, 9.9], "r²SCAN+rVV10": [9.7, 10.0, 10.2], "optB88-vdW": [8.7, 9.2, 9.5], "RPBE": [8.2, 8.7, 9.2], "range": [1.5, 1.3, 1.0], "range_without_RPBE": [1.0, 0.8, 0.7]}}}, "in_rev-vdW-DF2": {"apart": {"Hf(MeCp)2N*": "Hf to 4 Hf and 1 N; C to 1 Hf (×3); N to 1 Hf", "Hf(MeCp)N*": "Hf to 4 Hf and 1 N; C to 1 Hf; N to 1 Hf", "(MeCp)*": "C to 1 Hf (×2)"}, "along_the_path": {"before": {"eV_against_the_top_on_the_structures_mesh": -0.39, "parting_Hf1–C13_Å": 2.46, "bonded": "Hf to 4 Hf and 1 N; C to 1 Hf (×3); N to 1 Hf"}, "top": {"eV_against_the_top_on_the_structures_mesh": 0.0, "parting_Hf1–C13_Å": 3.12, "bonded": "Hf to 4 Hf and 1 N; C to 1 Hf (×2); N to 1 Hf"}, "after": {"eV_against_the_top_on_the_structures_mesh": -0.19, "parting_Hf1–C13_Å": 3.97, "bonded": "Hf to 4 Hf and 1 N; C to 1 Hf (×2); N to 1 Hf"}}, "at_the_top": {"bonds_to_the_slab_Å": {"Hf1–N(s)": [2.19], "Hf1–Hf(s)": [3.02, 3.21, 3.23, 3.27], "C6–Hf(s)": [2.84], "C13–Hf(s)": [2.6], "N28–Hf(s)": [1.97]}, "own_bonds_Å": {"C2–C6": 1.51, "C6–C7": 1.42, "C7–C9": 1.43, "C9–C11": 1.41, "C6–C13": 1.46, "C11–C13": 1.46, "Hf1–C19": 2.5, "C15–C19": 1.5, "Hf1–C20": 2.52, "C19–C20": 1.43, "Hf1–C22": 2.62, "C20–C22": 1.42, "Hf1–C24": 2.65, "C22–C24": 1.42, "Hf1–C26": 2.57, "C19–C26": 1.42, "C24–C26": 1.43, "Hf1–N28": 1.92}, "bader_charge_e": -1.26, "bader_charges_e": {"Hf1": 1.65, "C2": -0.0, "C6": -0.13, "C7": -0.15, "C9": -0.13, "C11": -0.17, "C13": -0.27, "C15": 0.04, "C19": -0.14, "C20": -0.18, "C22": -0.13, "C24": -0.24, "C26": -0.16, "N28": -1.46}, "work_function_eV": {"clean": 2.87, "with_it": 3.13}, "d_band_centre_of_the_bonded_atoms_when_clean_eV": 1.44, "moment_of_the_cell_μB": 0.73, "largest_move_of_a_slab_atom_Å": 0.39, "wavenumbers_cm-1": "82i 52 58 67 72 91 98 110 123 128 152 153 179 197 203 223 259 261 285 323 329 336 560 580 590 603 609 618 622 665 708 715 734 736 752 787 790 829 834 855 908 911 962 964 971 994 1002 1019 1019 1034 1041 1044 1156 1207 1209 1220 1280 1328 1351 1357 1357 1367 1369 1385 1423 1425 1434 1445 1452 1466 2896 2921 2932 2940 2975 2986 3017 3027 3058 3073 3089 3116 3123 3140", "structure_Å": "Hf1 0.00 0.00 2.17; C2 0.49 -4.22 2.99; H3 1.16 -3.43 2.61; H4 0.53 -4.17 4.09; H5 0.88 -5.22 2.71; C6 -0.92 -4.00 2.52; C7 -1.95 -4.97 2.50; H8 -1.80 -6.05 2.64; C9 -3.22 -4.31 2.50; H10 -4.19 -4.79 2.60; C11 -2.99 -2.92 2.49; H12 -3.74 -2.15 2.68; C13 -1.55 -2.69 2.50; H14 -1.13 -1.94 3.19; C15 1.15 1.76 4.94; H16 1.83 2.36 4.32; H17 0.94 2.33 5.86; H18 1.67 0.84 5.23; C19 -0.12 1.46 4.20; C20 -1.02 0.37 4.45; H21 -0.87 -0.42 5.19; C22 -2.14 0.50 3.60; H23 -3.00 -0.16 3.56; C24 -1.96 1.67 2.81; H25 -2.74 2.13 2.19; C26 -0.71 2.26 3.18; H27 -0.31 3.19 2.80; N28 1.63 -1.02 2.18; Hf(s) -2.05 1.19 -0.09; Hf(s) 1.15 1.98 -0.07; Hf(s) -1.27 -2.03 0.00; Hf(s) 1.96 -1.23 0.24; N(s) -0.06 -0.02 -0.02; Hf(s) -0.47 -5.08 -0.07"}}, "notes": ["Whatever has over nine atoms other than H is in a wider cell than the rest. Each energy is taken against its own cell's clean slab."], "doubts": ["Some of these results are doubtful; see the notes after them."], "notes_on_the_results": {"doubts": ["Hf(MeCp)2N* has a ring that lies on the slab, and holds its Hf by only one carbon, so it's well on the way to splitting."]}, "run_times": ["a search for a fragment's poses with the learned potential PET-MAD (148 atoms): 1,534 s on 16 vCPUs (Intel Xeon).", "a search for a step's saddles with the learned potential PET-MAD, 2 runs (148 atoms): 2,211 to 2,838 s each on 16 vCPUs (AMD EPYC).", "a run of our DFT code that needed more memory, 2 runs (120 to 148 atoms): 345 to 9,317 s each on 16 vCPUs (AMD EPYC).", "rev-vdW-DF2 search for a saddle and its ends in our DFT code, with the learned potential PET-MAD choosing the steps (148 atoms): 17,906 s on 32 vCPUs (AMD EPYC).", "rev-vdW-DF2 relaxation of a slab in our DFT code (120 atoms): 125 s on 16 vCPUs (AMD EPYC).", "rev-vdW-DF2 single point on a slab in our DFT code, with a search for lower electronic states, 2 runs (120 to 148 atoms): 909 to 1,102 s each on 32 vCPUs (AMD EPYC, Intel Xeon).", "r²SCAN+rVV10 single point on a slab in our DFT code, with a search for lower electronic states (120 atoms): 994 s on 16 vCPUs (Intel Xeon).", "optB88-vdW single point on a slab in our DFT code, with a search for lower electronic states (120 atoms): 323 s on 16 vCPUs (Intel Xeon).", "RPBE single point on a slab in our DFT code, with a search for lower electronic states (120 atoms): 226 s on 16 vCPUs (Intel Xeon).", "rev-vdW-DF2 single point on a slab in our DFT code, with a search for lower electronic states (120 atoms): 122 s on 16 vCPUs (AMD EPYC).", "searches for saddles and their ends with a learned potential, and not DFT (148 atoms): 30 s on one shared H100.", "rev-vdW-DF2 search for a saddle and its ends in our DFT code, with the learned potential PET-MAD choosing the steps (148 atoms): 20,830 s on 16 vCPUs (Intel Xeon).", "r²SCAN+rVV10 single point on a slab in our DFT code, with a search for lower electronic states (148 atoms): 1,751 s on 32 vCPUs (AMD EPYC).", "optB88-vdW single point on a slab in our DFT code, with a search for lower electronic states (148 atoms): 833 s on 32 vCPUs (AMD EPYC).", "RPBE single point on a slab in our DFT code, with a search for lower electronic states (148 atoms): 758 s on 32 vCPUs (AMD EPYC).", "rev-vdW-DF2 force constants of an adsorbate by finite differences in our DFT code, 5 runs (148 atoms): 2,773 to 4,665 s each on 16 vCPUs (AMD EPYC, Intel Xeon)."]}